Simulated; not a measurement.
{"material": "amorphous ScYO₃ on 4H-SiC", "family": "amorphous insulators on GaN and silicon carbide", "design": {"channel": "4H-SiC", "host": "Y", "guest": "Sc", "share": 0.5, "nitrogen": 0}, "what": "one periodic stack of amorphous ScYO₃ and 4H-SiC(0001), with two interfaces", "formula": "Sc19Y19C120H24O69Si120", "method": "Quenched from the melt with the learned potential PET-MAD, and partly relaxed in r²SCAN with the channel's inner planes held. The barriers use this stack's line-up, HSE06 edges for the channel, and dielectric-dependent PBE0 edges for the vibrating glass. The channel is two mirrored halves, whose backs are capped with hydrogen and face each other across a gap.", "check_against_measurements": {"summary": "Barriers for holes were compared with 18 photoemission values from three groups, mostly of simple oxides on GaN. A change of insulator within one group's values was 0.63 eV off, against 1.03 eV for predicting no change, but among the metal oxides alone it was hardly better than predicting no change. Barriers for electrons failed the same check (1.6 eV off, no better than no change), and oxynitrides, the interface's own dipole and the other properties are unchecked.", "properties": {"barrier for holes": {"bar": "missed, with an error in a change of 0.63 eV, where 0.5 was allowed and predicting no change gives 1.03", "least_change_taken_as_resolved": "0.65 eV"}}, "failed": {"barrier for electrons": "an error in a change of 1.63 eV, against a bar of 0.50 and 1.60 for predicting no change"}}, "known_limit": "Against 12 measured cases on GaN and SiC, ten of this method's conduction edges were within about 0.8 eV, as often high as low. MgO's was about 3 eV too low, and that of an oxide of Al and Ti 1.5 eV too high. So a change in the barrier for electrons between insulators was no better than predicting none.", "caveats": ["By our own rule, a cell is partly crystallised if its cations' strongest Bragg peak is over half a perfect crystal's. Glassy ones have 0.15 to 0.4 of it, and some lie between.", "The hybrid's gaps of these glasses can miss those of real films by about 2 eV either way. Silica's is 9.9 eV against a measured 8.9 (Afanas'ev and Stesmans, 2000), and MgO's barriers on GaN are 2.3 eV for holes and 0.1 for electrons, against a measured 1.2 and 2.8 (Supardan and colleagues, 2019)."], "quench_ps": 13.8, "partly_crystallised": false, "strongest_bragg_peak_of_the_cations": 0.269, "barriers_ev": {"electrons": 0.189, "holes": 2.555}, "r2scan_gap_at_one_k_point_ev": 2.574, "largest_force_left_ev_angstrom": 0.042, "structure_from_learned_potential": {"lattice_angstrom": [[9.228, 5.328, 0.0], [-9.228, 5.328, 0.0], [0.0, 0.0, 44.785]], "sites_fractional": [["Si", 0.9999, 0.5076, 0.6118], ["Si", 0.1684, 0.8382, 0.6118], ["Si", 0.9991, 0.0051, 0.6107], ["Si", 0.1651, 0.338, 0.6149], ["Si", 0.3369, 0.6674, 0.6123], ["Si", 0.3306, 0.1687, 0.6134], ["Si", 0.4986, 0.4995, 0.6124], ["Si", 0.6664, 0.8361, 0.6123], ["Si", 0.5018, 0.006, 0.612], ["Si", 0.6705, 0.3437, 0.6116], ["Si", 0.8353, 0.6752, 0.6109], ["Si", 0.834, 0.1737, 0.6121], ["C", 0.17, 0.6708, 0.5985], ["C", 0.3349, 0.005, 0.5982], ["C", 0.167, 0.1728, 0.5987], ["C", 0.3325, 0.4999, 0.5985], ["C", 0.5008, 0.8375, 0.5984], ["C", 0.4989, 0.3343, 0.5985], ["C", 0.664, 0.6688, 0.5981], ["C", 0.8311, 0.0041, 0.598], ["C", 0.6677, 0.1729, 0.5983], ["C", 0.8354, 0.5073, 0.5971], ["C", 0.0031, 0.8398, 0.5972], ["C", 0.0009, 0.3389, 0.5988], ["Si", 0.1673, 0.6673, 0.556], ["Si", 0.3336, 0.0011, 0.5559], ["Si", 0.1671, 0.1683, 0.5562], ["Si", 0.3328, 0.4994, 0.5562], ["Si", 0.5, 0.8339, 0.5559], ["Si", 0.4995, 0.3332, 0.5561], ["Si", 0.6657, 0.6668, 0.5558], ["Si", 0.8326, 0.0006, 0.5557], ["Si", 0.6668, 0.1677, 0.5559], ["Si", 0.8337, 0.5011, 0.5554], ["Si", 0.0008, 0.8344, 0.5555], ["Si", 0.0005, 0.3342, 0.5562], ["C", 0.1667, 0.5, 0.5417], ["C", 0.3333, 0.8333, 0.5417], ["C", 0.1667, 1.0, 0.5417], ["C", 0.3333, 0.3333, 0.5417], ["C", 0.5, 0.6667, 0.5417], ["C", 0.5, 0.1667, 0.5417], ["C", 0.6667, 0.5, 0.5417], ["C", 0.8333, 0.8333, 0.5417], ["C", 0.6667, 1.0, 0.5417], ["C", 0.8333, 0.3333, 0.5417], ["C", 0.0, 0.6667, 0.5417], ["C", 0.0, 0.1667, 0.5417], ["Si", 0.1667, 0.5, 0.4995], ["Si", 0.3333, 0.8333, 0.4995], ["Si", 0.1667, 1.0, 0.4995], ["Si", 0.3333, 0.3333, 0.4995], ["Si", 0.5, 0.6667, 0.4995], ["Si", 0.5, 0.1667, 0.4995], ["Si", 0.6667, 0.5, 0.4995], ["Si", 0.8333, 0.8333, 0.4995], ["Si", 0.6667, 1.0, 0.4995], ["Si", 0.8333, 0.3333, 0.4995], ["Si", 0.0, 0.6667, 0.4995], ["Si", 0.0, 0.1667, 0.4995], ["C", 0.1667, 0.6667, 0.4854], ["C", 0.3333, 0.0, 0.4854], ["C", 0.1667, 0.1667, 0.4854], ["C", 0.3333, 0.5, 0.4854], ["C", 0.5, 0.8333, 0.4854], ["C", 0.5, 0.3333, 0.4854], ["C", 0.6667, 0.6667, 0.4854], ["C", 0.8333, 0.0, 0.4854], ["C", 0.6667, 0.1667, 0.4854], ["C", 0.8333, 0.5, 0.4854], ["C", 0.0, 0.8333, 0.4854], ["C", 0.0, 0.3333, 0.4854], ["Si", 0.1667, 0.6667, 0.4432], ["Si", 0.3333, 0.0, 0.4432], ["Si", 0.1667, 0.1667, 0.4432], ["Si", 0.3333, 0.5, 0.4432], ["Si", 0.5, 0.8333, 0.4432], ["Si", 0.5, 0.3333, 0.4432], ["Si", 0.6667, 0.6667, 0.4432], ["Si", 0.8333, 0.0, 0.4432], ["Si", 0.6667, 0.1667, 0.4432], ["Si", 0.8333, 0.5, 0.4432], ["Si", 0.0, 0.8333, 0.4432], ["Si", 0.0, 0.3333, 0.4432], ["C", 1.0, 0.5, 0.4293], ["C", 0.1667, 0.8333, 0.4293], ["C", 0.0, 0.0, 0.4293], ["C", 0.1667, 0.3333, 0.4293], ["C", 0.3333, 0.6667, 0.4293], ["C", 0.3333, 0.1667, 0.4293], ["C", 0.5, 0.5, 0.4293], ["C", 0.6667, 0.8333, 0.4293], ["C", 0.5, 1.0, 0.4293], ["C", 0.6667, 0.3333, 0.4293], ["C", 0.8333, 0.6667, 0.4293], ["C", 0.8333, 0.1667, 0.4293], ["Si", 1.0, 0.5, 0.387], ["Si", 0.1667, 0.8333, 0.387], ["Si", 0.0, 0.0, 0.387], ["Si", 0.1667, 0.3333, 0.387], ["Si", 0.3333, 0.6667, 0.387], ["Si", 0.3333, 0.1667, 0.387], ["Si", 0.5, 0.5, 0.387], ["Si", 0.6667, 0.8333, 0.387], ["Si", 0.5, 1.0, 0.387], ["Si", 0.6667, 0.3333, 0.387], ["Si", 0.8333, 0.6667, 0.387], ["Si", 0.8333, 0.1667, 0.387], ["C", 0.1667, 0.6667, 0.3729], ["C", 0.3333, 0.0, 0.3729], ["C", 0.1667, 0.1667, 0.3729], ["C", 0.3333, 0.5, 0.3729], ["C", 0.5, 0.8333, 0.3729], ["C", 0.5, 0.3333, 0.3729], ["C", 0.6667, 0.6667, 0.3729], ["C", 0.8333, 0.0, 0.3729], ["C", 0.6667, 0.1667, 0.3729], ["C", 0.8333, 0.5, 0.3729], ["C", 0.0, 0.8333, 0.3729], ["C", 0.0, 0.3333, 0.3729], ["H", 0.1667, 0.6667, 0.349], ["H", 0.3333, 0.0, 0.349], ["H", 0.1667, 0.1667, 0.349], ["H", 0.3333, 0.5, 0.349], ["H", 0.5, 0.8333, 0.349], ["H", 0.5, 0.3333, 0.349], ["H", 0.6667, 0.6667, 0.349], ["H", 0.8333, 0.0, 0.349], ["H", 0.6667, 0.1667, 0.349], ["H", 0.8333, 0.5, 0.349], ["H", 0.0, 0.8333, 0.349], ["H", 0.0, 0.3333, 0.349], ["Si", 0.002, 0.5039, 0.9992], ["Si", 0.1721, 0.8366, 0.9984], ["Si", 0.0078, 0.006, 0.001], ["Si", 0.1703, 0.3375, 0.0009], ["Si", 0.3373, 0.6703, 0.0007], ["Si", 0.3374, 0.1702, 0.001], ["Si", 0.503, 0.5033, 0.9986], ["Si", 0.674, 0.8378, 0.0006], ["Si", 0.5059, 0.0046, 0.0008], ["Si", 0.6709, 0.3371, 0.9994], ["Si", 0.8373, 0.6736, 0.9985], ["Si", 0.8397, 0.1706, 0.9988], ["C", 0.1699, 0.6701, 0.0136], ["C", 0.3375, 0.0026, 0.0139], ["C", 0.1719, 0.1718, 0.0148], ["C", 0.3375, 0.5035, 0.0139], ["C", 0.5054, 0.8372, 0.0138], ["C", 0.504, 0.3371, 0.0135], ["C", 0.6695, 0.6693, 0.0137], ["C", 0.839, 0.0042, 0.0141], ["C", 0.6721, 0.1708, 0.0136], ["C", 0.8357, 0.5052, 0.013], ["C", 0.0051, 0.8366, 0.0132], ["C", 0.003, 0.3371, 0.0138], ["Si", 0.1669, 0.6673, 0.0559], ["Si", 0.3338, 0.0001, 0.0562], ["Si", 0.1674, 0.1675, 0.0566], ["Si", 0.3341, 0.5005, 0.0562], ["Si", 0.5009, 0.8339, 0.0563], ["Si", 0.5009, 0.3342, 0.0559], ["Si", 0.6671, 0.6668, 0.0559], ["Si", 0.8342, 0.0008, 0.0562], ["Si", 0.6678, 0.1676, 0.056], ["Si", 0.8336, 0.5011, 0.0556], ["Si", 0.0007, 0.8333, 0.0558], ["Si", 0.0002, 0.3339, 0.056], ["C", 0.1667, 0.5, 0.0702], ["C", 0.3333, 0.8333, 0.0702], ["C", 0.1667, 1.0, 0.0702], ["C", 0.3333, 0.3333, 0.0702], ["C", 0.5, 0.6667, 0.0702], ["C", 0.5, 0.1667, 0.0702], ["C", 0.6667, 0.5, 0.0702], ["C", 0.8333, 0.8333, 0.0702], ["C", 0.6667, 1.0, 0.0702], ["C", 0.8333, 0.3333, 0.0702], ["C", 0.0, 0.6667, 0.0702], ["C", 0.0, 0.1667, 0.0702], ["Si", 0.1667, 0.5, 0.1124], ["Si", 0.3333, 0.8333, 0.1124], ["Si", 0.1667, 1.0, 0.1124], ["Si", 0.3333, 0.3333, 0.1124], ["Si", 0.5, 0.6667, 0.1124], ["Si", 0.5, 0.1667, 0.1124], ["Si", 0.6667, 0.5, 0.1124], ["Si", 0.8333, 0.8333, 0.1124], ["Si", 0.6667, 1.0, 0.1124], ["Si", 0.8333, 0.3333, 0.1124], ["Si", 0.0, 0.6667, 0.1124], ["Si", 0.0, 0.1667, 0.1124], ["C", 0.1667, 0.6667, 0.1265], ["C", 0.3333, 0.0, 0.1265], ["C", 0.1667, 0.1667, 0.1265], ["C", 0.3333, 0.5, 0.1265], ["C", 0.5, 0.8333, 0.1265], ["C", 0.5, 0.3333, 0.1265], ["C", 0.6667, 0.6667, 0.1265], ["C", 0.8333, 0.0, 0.1265], ["C", 0.6667, 0.1667, 0.1265], ["C", 0.8333, 0.5, 0.1265], ["C", 0.0, 0.8333, 0.1265], ["C", 0.0, 0.3333, 0.1265], ["Si", 0.1667, 0.6667, 0.1687], ["Si", 0.3333, 0.0, 0.1687], ["Si", 0.1667, 0.1667, 0.1687], ["Si", 0.3333, 0.5, 0.1687], ["Si", 0.5, 0.8333, 0.1687], ["Si", 0.5, 0.3333, 0.1687], ["Si", 0.6667, 0.6667, 0.1687], ["Si", 0.8333, 0.0, 0.1687], ["Si", 0.6667, 0.1667, 0.1687], ["Si", 0.8333, 0.5, 0.1687], ["Si", 0.0, 0.8333, 0.1687], ["Si", 0.0, 0.3333, 0.1687], ["C", 1.0, 0.5, 0.1826], ["C", 0.1667, 0.8333, 0.1826], ["C", 0.0, 0.0, 0.1826], ["C", 0.1667, 0.3333, 0.1826], ["C", 0.3333, 0.6667, 0.1826], ["C", 0.3333, 0.1667, 0.1826], ["C", 0.5, 0.5, 0.1826], ["C", 0.6667, 0.8333, 0.1826], ["C", 0.5, 1.0, 0.1826], ["C", 0.6667, 0.3333, 0.1826], ["C", 0.8333, 0.6667, 0.1826], ["C", 0.8333, 0.1667, 0.1826], ["Si", 1.0, 0.5, 0.2249], ["Si", 0.1667, 0.8333, 0.2249], ["Si", 0.0, 0.0, 0.2249], ["Si", 0.1667, 0.3333, 0.2249], ["Si", 0.3333, 0.6667, 0.2249], ["Si", 0.3333, 0.1667, 0.2249], ["Si", 0.5, 0.5, 0.2249], ["Si", 0.6667, 0.8333, 0.2249], ["Si", 0.5, 1.0, 0.2249], ["Si", 0.6667, 0.3333, 0.2249], ["Si", 0.8333, 0.6667, 0.2249], ["Si", 0.8333, 0.1667, 0.2249], ["C", 0.1667, 0.6667, 0.239], ["C", 0.3333, 0.0, 0.239], ["C", 0.1667, 0.1667, 0.239], ["C", 0.3333, 0.5, 0.239], ["C", 0.5, 0.8333, 0.239], ["C", 0.5, 0.3333, 0.239], ["C", 0.6667, 0.6667, 0.239], ["C", 0.8333, 0.0, 0.239], ["C", 0.6667, 0.1667, 0.239], ["C", 0.8333, 0.5, 0.239], ["C", 0.0, 0.8333, 0.239], ["C", 0.0, 0.3333, 0.239], ["H", 0.1667, 0.6667, 0.2629], ["H", 0.3333, 0.0, 0.2629], ["H", 0.1667, 0.1667, 0.2629], ["H", 0.3333, 0.5, 0.2629], ["H", 0.5, 0.8333, 0.2629], ["H", 0.5, 0.3333, 0.2629], ["H", 0.6667, 0.6667, 0.2629], ["H", 0.8333, 0.0, 0.2629], ["H", 0.6667, 0.1667, 0.2629], ["H", 0.8333, 0.5, 0.2629], ["H", 0.0, 0.8333, 0.2629], ["H", 0.0, 0.3333, 0.2629], ["Sc", 0.4537, 0.2592, 0.8751], ["Y", 0.34, 0.8271, 0.6762], ["O", 0.4666, 0.9799, 0.9083], ["O", 0.317, 0.1658, 0.6503], ["O", 0.2948, 0.1314, 0.8463], ["Sc", 0.2304, 0.8637, 0.792], ["O", 0.6297, 0.3099, 0.8997], ["O", 0.1869, 0.8478, 0.9618], ["O", 0.7423, 0.7116, 0.9061], ["Sc", 0.3742, 0.3213, 0.6821], ["O", 0.8302, 0.9322, 0.7625], ["O", 0.0995, 0.1229, 0.7958], ["O", 0.1806, 0.6193, 0.7053], ["Y", 0.3731, 0.8494, 0.8676], ["Y", 0.5834, 0.5402, 0.7474], ["O", 0.8399, 0.6898, 0.6464], ["O", 0.9408, 0.993, 0.7046], ["O", 0.9922, 0.2766, 0.7617], ["O", 0.7251, 0.3304, 0.7713], ["O", 0.3796, 0.4934, 0.7077], ["O", 0.7429, 0.9951, 0.9034], ["O", 0.7331, 0.0758, 0.7087], ["O", 0.683, 0.3615, 0.6479], ["Sc", 0.8094, 0.2482, 0.7434], ["O", 0.5933, 0.3089, 0.832], ["O", 0.8396, 0.1698, 0.9625], ["O", 0.0048, 0.5064, 0.9631], ["O", 0.9971, 0.5169, 0.6485], ["Y", 0.0419, 0.1049, 0.7457], ["Sc", 0.0438, 0.6324, 0.8498], ["Y", 0.9125, 0.848, 0.7953], ["Y", 0.6959, 0.1853, 0.9311], ["O", 0.5084, 0.0058, 0.9634], ["Sc", 0.3353, 0.0069, 0.9381], ["O", 0.0307, 0.7262, 0.8131], ["Y", 0.5753, 0.1174, 0.8036], ["O", 0.25, 0.7119, 0.7677], ["O", 0.6673, 0.8363, 0.6497], ["Sc", 0.1293, 0.7616, 0.7319], ["O", 0.1551, 0.819, 0.8737], ["Sc", 0.7369, 0.9596, 0.8581], ["O", 0.1737, 0.3415, 0.9035], ["Sc", 0.6587, 0.9092, 0.7407], ["O", 0.6717, 0.1009, 0.8478], ["O", 0.0133, 0.0354, 0.9091], ["Sc", 0.7657, 0.3239, 0.864], ["O", 0.1597, 0.3473, 0.6519], ["Sc", 0.1828, 0.1849, 0.9369], ["O", 0.5501, 0.7468, 0.8497], ["Sc", 0.7032, 0.6543, 0.8643], ["Y", 0.3939, 0.6814, 0.8059], ["O", 0.4916, 0.7881, 0.7071], ["O", 0.2318, 0.1659, 0.7124], ["O", 0.8316, 0.1769, 0.6493], ["O", 0.6841, 0.8442, 0.9635], ["Sc", 0.8533, 0.8753, 0.9363], ["Y", 0.0391, 0.2883, 0.8116], ["Y", 0.5134, 0.8233, 0.9329], ["Y", 0.6626, 0.5041, 0.9328], ["O", 0.5058, 0.0109, 0.6491], ["O", 0.8677, 0.3743, 0.7031], ["Sc", 0.3381, 0.6279, 0.7317], ["Y", 0.8169, 0.5575, 0.6822], ["O", 0.3727, 0.078, 0.7813], ["O", 0.4912, 0.4888, 0.6495], ["O", 0.5025, 0.6866, 0.763], ["O", 0.4037, 0.8896, 0.818], ["O", 0.0195, 0.0163, 0.9644], ["O", 0.8885, 0.3257, 0.8997], ["Y", 0.1645, 0.5069, 0.9359], ["O", 0.9592, 0.1432, 0.8527], ["O", 0.3309, 0.1649, 0.964], ["O", 0.6721, 0.3373, 0.9624], ["O", 0.2957, 0.1286, 0.9065], ["O", 0.3427, 0.6681, 0.9027], ["O", 0.5271, 0.2784, 0.7046], ["Y", 0.7914, 0.4857, 0.8058], ["O", 0.8218, 0.5532, 0.8585], ["Y", 0.6575, 0.1952, 0.6785], ["O", 0.2943, 0.9418, 0.7128], ["Sc", 0.0633, 0.437, 0.6788], ["O", 0.5039, 0.4672, 0.8776], ["O", 0.507, 0.5027, 0.9621], ["Y", 0.3254, 0.5073, 0.8699], ["O", 0.832, 0.6871, 0.9616], ["O", 0.233, 0.6303, 0.8454], ["O", 0.4146, 0.3314, 0.7603], ["O", 0.2812, 0.4285, 0.8192], ["Sc", 0.9611, 0.1888, 0.8949], ["Sc", 0.8293, 0.0091, 0.673], ["O", 0.6499, 0.0525, 0.7654], ["Y", 0.3338, 0.2495, 0.8043], ["O", 0.1744, 0.3386, 0.9639], ["Sc", 0.3847, 0.1507, 0.7362], ["O", 0.3422, 0.6716, 0.9639], ["O", 0.8576, 0.8527, 0.8455], ["O", 0.1785, 0.8464, 0.6482], ["O", 0.9898, 0.0094, 0.6469], ["O", 0.731, 0.6293, 0.7865], ["O", 0.9949, 0.7441, 0.7026], ["Sc", 0.5362, 0.6568, 0.6778], ["O", 0.9307, 0.4096, 0.831], ["Y", 0.1098, 0.965, 0.6813], ["Y", 0.0977, 0.988, 0.8688], ["O", 0.6729, 0.6264, 0.7037], ["O", 0.3527, 0.6655, 0.6489], ["O", 0.0918, 0.883, 0.7624]]}, "structure_after_r2scan": {"lattice_angstrom": [[9.228, 5.328, 0.0], [-9.228, 5.328, 0.0], [0.0, 0.0, 44.785]], "sites_fractional": [["Si", 0.9975, 0.5031, 0.6116], ["Si", 0.1662, 0.8334, 0.6115], ["Si", 0.9972, 0.0014, 0.6108], ["Si", 0.1637, 0.3332, 0.6146], ["Si", 0.3348, 0.6624, 0.6118], ["Si", 0.3282, 0.163, 0.6128], ["Si", 0.4958, 0.4937, 0.6122], ["Si", 0.6632, 0.8306, 0.6122], ["Si", 0.4986, 0.0001, 0.6119], ["Si", 0.6675, 0.3381, 0.6115], ["Si", 0.8335, 0.6712, 0.6112], ["Si", 0.832, 0.1696, 0.6124], ["C", 0.1677, 0.6663, 0.5984], ["C", 0.3327, 0.0001, 0.598], ["C", 0.1648, 0.1685, 0.5985], ["C", 0.3308, 0.4957, 0.5983], ["C", 0.4988, 0.8331, 0.5982], ["C", 0.4969, 0.3298, 0.5983], ["C", 0.6623, 0.6643, 0.5983], ["C", 0.8291, 0.0002, 0.5983], ["C", 0.6656, 0.1683, 0.5985], ["C", 0.8329, 0.5033, 0.5973], ["C", 0.0009, 0.8361, 0.5974], ["C", 0.999, 0.3349, 0.599], ["Si", 0.167, 0.6665, 0.5559], ["Si", 0.3333, 0.0002, 0.5558], ["Si", 0.1667, 0.1676, 0.5561], ["Si", 0.3324, 0.4986, 0.556], ["Si", 0.4998, 0.8332, 0.5559], ["Si", 0.4991, 0.3324, 0.5559], ["Si", 0.6654, 0.6659, 0.5559], ["Si", 0.8321, 0.9999, 0.5558], ["Si", 0.6664, 0.1668, 0.5559], ["Si", 0.8333, 0.5006, 0.5555], ["Si", 0.0005, 0.8339, 0.5555], ["Si", 0.0002, 0.3335, 0.5562], ["C", 0.1667, 0.5, 0.5417], ["C", 0.3333, 0.8333, 0.5417], ["C", 0.1667, 1.0, 0.5417], ["C", 0.3333, 0.3333, 0.5417], ["C", 0.5, 0.6667, 0.5417], ["C", 0.5, 0.1667, 0.5417], ["C", 0.6667, 0.5, 0.5417], ["C", 0.8333, 0.8333, 0.5417], ["C", 0.6667, 1.0, 0.5417], ["C", 0.8333, 0.3333, 0.5417], ["C", 0.0, 0.6667, 0.5417], ["C", 0.0, 0.1667, 0.5417], ["Si", 0.1667, 0.5, 0.4995], ["Si", 0.3333, 0.8333, 0.4995], ["Si", 0.1667, 1.0, 0.4995], ["Si", 0.3333, 0.3333, 0.4995], ["Si", 0.5, 0.6667, 0.4995], ["Si", 0.5, 0.1667, 0.4995], ["Si", 0.6667, 0.5, 0.4995], ["Si", 0.8333, 0.8333, 0.4995], ["Si", 0.6667, 1.0, 0.4995], ["Si", 0.8333, 0.3333, 0.4995], ["Si", 0.0, 0.6667, 0.4995], ["Si", 0.0, 0.1667, 0.4995], ["C", 0.1667, 0.6667, 0.4854], ["C", 0.3333, 0.0, 0.4854], ["C", 0.1667, 0.1667, 0.4854], ["C", 0.3333, 0.5, 0.4854], ["C", 0.5, 0.8333, 0.4854], ["C", 0.5, 0.3333, 0.4854], ["C", 0.6667, 0.6667, 0.4854], ["C", 0.8333, 0.0, 0.4854], ["C", 0.6667, 0.1667, 0.4854], ["C", 0.8333, 0.5, 0.4854], ["C", 0.0, 0.8333, 0.4854], ["C", 0.0, 0.3333, 0.4854], ["Si", 0.1667, 0.6667, 0.4432], ["Si", 0.3333, 0.0, 0.4432], ["Si", 0.1667, 0.1667, 0.4432], ["Si", 0.3333, 0.5, 0.4432], ["Si", 0.5, 0.8333, 0.4432], ["Si", 0.5, 0.3333, 0.4432], ["Si", 0.6667, 0.6667, 0.4432], ["Si", 0.8333, 0.0, 0.4432], ["Si", 0.6667, 0.1667, 0.4432], ["Si", 0.8333, 0.5, 0.4432], ["Si", 0.0, 0.8333, 0.4432], ["Si", 0.0, 0.3333, 0.4432], ["C", 1.0, 0.5, 0.4293], ["C", 0.1667, 0.8333, 0.4293], ["C", 0.0, 0.0, 0.4293], ["C", 0.1667, 0.3333, 0.4293], ["C", 0.3333, 0.6667, 0.4293], ["C", 0.3333, 0.1667, 0.4293], ["C", 0.5, 0.5, 0.4293], ["C", 0.6667, 0.8333, 0.4293], ["C", 0.5, 1.0, 0.4293], ["C", 0.6667, 0.3333, 0.4293], ["C", 0.8333, 0.6667, 0.4293], ["C", 0.8333, 0.1667, 0.4293], ["Si", 1.0, 0.5, 0.387], ["Si", 0.1667, 0.8333, 0.387], ["Si", 0.0, 0.0, 0.387], ["Si", 0.1667, 0.3333, 0.387], ["Si", 0.3333, 0.6667, 0.387], ["Si", 0.3333, 0.1667, 0.387], ["Si", 0.5, 0.5, 0.387], ["Si", 0.6667, 0.8333, 0.387], ["Si", 0.5, 1.0, 0.387], ["Si", 0.6667, 0.3333, 0.387], ["Si", 0.8333, 0.6667, 0.387], ["Si", 0.8333, 0.1667, 0.387], ["C", 0.1667, 0.6667, 0.3729], ["C", 0.3333, 0.0, 0.3729], ["C", 0.1667, 0.1667, 0.3729], ["C", 0.3333, 0.5, 0.3729], ["C", 0.5, 0.8333, 0.3729], ["C", 0.5, 0.3333, 0.3729], ["C", 0.6667, 0.6667, 0.3729], ["C", 0.8333, 0.0, 0.3729], ["C", 0.6667, 0.1667, 0.3729], ["C", 0.8333, 0.5, 0.3729], ["C", 0.0, 0.8333, 0.3729], ["C", 0.0, 0.3333, 0.3729], ["H", 0.1667, 0.6667, 0.349], ["H", 0.3333, 0.0, 0.349], ["H", 0.1667, 0.1667, 0.349], ["H", 0.3333, 0.5, 0.349], ["H", 0.5, 0.8333, 0.349], ["H", 0.5, 0.3333, 0.349], ["H", 0.6667, 0.6667, 0.349], ["H", 0.8333, 0.0, 0.349], ["H", 0.6667, 0.1667, 0.349], ["H", 0.8333, 0.5, 0.349], ["H", 0.0, 0.8333, 0.349], ["H", 0.0, 0.3333, 0.349], ["Si", 0.9993, 0.4993, 0.9991], ["Si", 0.1676, 0.8317, 0.9988], ["Si", 0.0024, 1.0, 0.0012], ["Si", 0.1675, 0.3319, 0.001], ["Si", 0.3329, 0.6648, 0.0006], ["Si", 0.3339, 0.1657, 0.0007], ["Si", 0.4998, 0.4991, 0.9988], ["Si", 0.6698, 0.833, 0.0005], ["Si", 0.5022, 0.9996, 0.0006], ["Si", 0.6677, 0.3319, 0.9997], ["Si", 0.833, 0.6671, 0.9988], ["Si", 0.8374, 0.1664, 0.9988], ["C", 0.1667, 0.6661, 0.0137], ["C", 0.3347, 0.9989, 0.0138], ["C", 0.1683, 0.1663, 0.0146], ["C", 0.3344, 0.4992, 0.0139], ["C", 0.5015, 0.8325, 0.0136], ["C", 0.501, 0.3329, 0.0135], ["C", 0.6666, 0.6654, 0.0137], ["C", 0.8351, 0.9998, 0.0141], ["C", 0.6692, 0.1662, 0.0135], ["C", 0.8331, 0.5003, 0.0131], ["C", 0.0009, 0.8316, 0.0133], ["C", 0.001, 0.3332, 0.0138], ["Si", 0.1663, 0.6665, 0.0559], ["Si", 0.3335, 0.9996, 0.0561], ["Si", 0.1669, 0.1666, 0.0565], ["Si", 0.3336, 0.4998, 0.0561], ["Si", 0.5002, 0.8331, 0.0561], ["Si", 0.5002, 0.3334, 0.0559], ["Si", 0.6666, 0.6662, 0.0559], ["Si", 0.8336, 0.0001, 0.0562], ["Si", 0.6673, 0.1667, 0.0559], ["Si", 0.8332, 0.5003, 0.0557], ["Si", 0.9999, 0.8324, 0.0558], ["Si", 0.9999, 0.3332, 0.0559], ["C", 0.1667, 0.5, 0.0702], ["C", 0.3333, 0.8333, 0.0702], ["C", 0.1667, 1.0, 0.0702], ["C", 0.3333, 0.3333, 0.0702], ["C", 0.5, 0.6667, 0.0702], ["C", 0.5, 0.1667, 0.0702], ["C", 0.6667, 0.5, 0.0702], ["C", 0.8333, 0.8333, 0.0702], ["C", 0.6667, 1.0, 0.0702], ["C", 0.8333, 0.3333, 0.0702], ["C", 0.0, 0.6667, 0.0702], ["C", 0.0, 0.1667, 0.0702], ["Si", 0.1667, 0.5, 0.1124], ["Si", 0.3333, 0.8333, 0.1124], ["Si", 0.1667, 1.0, 0.1124], ["Si", 0.3333, 0.3333, 0.1124], ["Si", 0.5, 0.6667, 0.1124], ["Si", 0.5, 0.1667, 0.1124], ["Si", 0.6667, 0.5, 0.1124], ["Si", 0.8333, 0.8333, 0.1124], ["Si", 0.6667, 1.0, 0.1124], ["Si", 0.8333, 0.3333, 0.1124], ["Si", 0.0, 0.6667, 0.1124], ["Si", 0.0, 0.1667, 0.1124], ["C", 0.1667, 0.6667, 0.1265], ["C", 0.3333, 0.0, 0.1265], ["C", 0.1667, 0.1667, 0.1265], ["C", 0.3333, 0.5, 0.1265], ["C", 0.5, 0.8333, 0.1265], ["C", 0.5, 0.3333, 0.1265], ["C", 0.6667, 0.6667, 0.1265], ["C", 0.8333, 0.0, 0.1265], ["C", 0.6667, 0.1667, 0.1265], ["C", 0.8333, 0.5, 0.1265], ["C", 0.0, 0.8333, 0.1265], ["C", 0.0, 0.3333, 0.1265], ["Si", 0.1667, 0.6667, 0.1687], ["Si", 0.3333, 0.0, 0.1687], ["Si", 0.1667, 0.1667, 0.1687], ["Si", 0.3333, 0.5, 0.1687], ["Si", 0.5, 0.8333, 0.1687], ["Si", 0.5, 0.3333, 0.1687], ["Si", 0.6667, 0.6667, 0.1687], ["Si", 0.8333, 0.0, 0.1687], ["Si", 0.6667, 0.1667, 0.1687], ["Si", 0.8333, 0.5, 0.1687], ["Si", 0.0, 0.8333, 0.1687], ["Si", 0.0, 0.3333, 0.1687], ["C", 1.0, 0.5, 0.1826], ["C", 0.1667, 0.8333, 0.1826], ["C", 0.0, 0.0, 0.1826], ["C", 0.1667, 0.3333, 0.1826], ["C", 0.3333, 0.6667, 0.1826], ["C", 0.3333, 0.1667, 0.1826], ["C", 0.5, 0.5, 0.1826], ["C", 0.6667, 0.8333, 0.1826], ["C", 0.5, 1.0, 0.1826], ["C", 0.6667, 0.3333, 0.1826], ["C", 0.8333, 0.6667, 0.1826], ["C", 0.8333, 0.1667, 0.1826], ["Si", 1.0, 0.5, 0.2249], ["Si", 0.1667, 0.8333, 0.2249], ["Si", 0.0, 0.0, 0.2249], ["Si", 0.1667, 0.3333, 0.2249], ["Si", 0.3333, 0.6667, 0.2249], ["Si", 0.3333, 0.1667, 0.2249], ["Si", 0.5, 0.5, 0.2249], ["Si", 0.6667, 0.8333, 0.2249], ["Si", 0.5, 1.0, 0.2249], ["Si", 0.6667, 0.3333, 0.2249], ["Si", 0.8333, 0.6667, 0.2249], ["Si", 0.8333, 0.1667, 0.2249], ["C", 0.1667, 0.6667, 0.239], ["C", 0.3333, 0.0, 0.239], ["C", 0.1667, 0.1667, 0.239], ["C", 0.3333, 0.5, 0.239], ["C", 0.5, 0.8333, 0.239], ["C", 0.5, 0.3333, 0.239], ["C", 0.6667, 0.6667, 0.239], ["C", 0.8333, 0.0, 0.239], ["C", 0.6667, 0.1667, 0.239], ["C", 0.8333, 0.5, 0.239], ["C", 0.0, 0.8333, 0.239], ["C", 0.0, 0.3333, 0.239], ["H", 0.1667, 0.6667, 0.2629], ["H", 0.3333, 0.0, 0.2629], ["H", 0.1667, 0.1667, 0.2629], ["H", 0.3333, 0.5, 0.2629], ["H", 0.5, 0.8333, 0.2629], ["H", 0.5, 0.3333, 0.2629], ["H", 0.6667, 0.6667, 0.2629], ["H", 0.8333, 0.0, 0.2629], ["H", 0.6667, 0.1667, 0.2629], ["H", 0.8333, 0.5, 0.2629], ["H", 0.0, 0.8333, 0.2629], ["H", 0.0, 0.3333, 0.2629], ["Sc", 0.4323, 0.2271, 0.8756], ["Y", 0.3319, 0.8131, 0.6756], ["O", 0.4435, 0.9526, 0.9076], ["O", 0.3139, 0.1548, 0.6495], ["O", 0.2766, 0.0882, 0.8465], ["Sc", 0.2097, 0.8322, 0.7917], ["O", 0.6096, 0.2804, 0.8997], ["O", 0.1779, 0.8396, 0.9623], ["O", 0.7268, 0.6892, 0.9057], ["Sc", 0.3532, 0.3032, 0.6808], ["O", 0.8157, 0.9001, 0.7621], ["O", 0.0802, 0.0858, 0.7975], ["O", 0.1685, 0.5992, 0.7043], ["Y", 0.3431, 0.8185, 0.8677], ["Y", 0.5584, 0.5037, 0.7453], ["O", 0.8384, 0.6858, 0.6469], ["O", 0.9237, 0.9716, 0.7048], ["O", 0.9733, 0.2394, 0.7622], ["O", 0.7005, 0.2921, 0.7705], ["O", 0.3689, 0.4731, 0.7077], ["O", 0.7248, 0.9703, 0.9034], ["O", 0.7157, 0.0539, 0.7081], ["O", 0.6769, 0.3506, 0.648], ["Sc", 0.7934, 0.2156, 0.743], ["O", 0.5691, 0.2715, 0.8311], ["O", 0.8382, 0.1645, 0.9624], ["O", 0.0008, 0.4981, 0.963], ["O", 0.9915, 0.5087, 0.6485], ["Y", 0.0298, 0.0711, 0.7469], ["Sc", 0.0172, 0.5953, 0.8492], ["Y", 0.8889, 0.8086, 0.7949], ["Y", 0.688, 0.1727, 0.9324], ["O", 0.5027, 0.9974, 0.963], ["Sc", 0.3266, 0.9939, 0.9385], ["O", 0.0088, 0.6889, 0.812], ["Y", 0.5555, 0.0814, 0.8025], ["O", 0.2322, 0.6846, 0.7668], ["O", 0.661, 0.8266, 0.6497], ["Sc", 0.1179, 0.7388, 0.7312], ["O", 0.1239, 0.7819, 0.8731], ["Sc", 0.7172, 0.9271, 0.8585], ["O", 0.1552, 0.3167, 0.9038], ["Sc", 0.6471, 0.8788, 0.7397], ["O", 0.6557, 0.0687, 0.8466], ["O", 0.9968, 0.0091, 0.9092], ["Sc", 0.7417, 0.2876, 0.8632], ["O", 0.1585, 0.3375, 0.652], ["Sc", 0.1674, 0.1656, 0.9372], ["O", 0.5312, 0.7132, 0.849], ["Sc", 0.6813, 0.6223, 0.8643], ["Y", 0.375, 0.6495, 0.806], ["O", 0.4771, 0.767, 0.707], ["O", 0.2154, 0.1417, 0.7112], ["O", 0.8295, 0.1729, 0.6499], ["O", 0.6767, 0.8363, 0.9633], ["Sc", 0.8413, 0.8529, 0.937], ["Y", 0.0184, 0.2516, 0.812], ["Y", 0.5026, 0.8074, 0.9323], ["Y", 0.65, 0.4863, 0.9332], ["O", 0.4996, 0.9994, 0.6491], ["O", 0.8552, 0.3538, 0.7033], ["Sc", 0.3236, 0.6054, 0.7313], ["Y", 0.803, 0.5431, 0.6814], ["O", 0.3545, 0.0466, 0.7804], ["O", 0.4857, 0.4776, 0.6493], ["O", 0.485, 0.657, 0.7626], ["O", 0.3818, 0.8556, 0.8179], ["O", 0.0073, 0.004, 0.9644], ["O", 0.8683, 0.2975, 0.8981], ["Y", 0.1568, 0.4904, 0.9364], ["O", 0.9421, 0.1081, 0.8535], ["O", 0.3249, 0.1574, 0.9637], ["O", 0.6666, 0.328, 0.9626], ["O", 0.2773, 0.1058, 0.9068], ["O", 0.3302, 0.6456, 0.9023], ["O", 0.5141, 0.2673, 0.7052], ["Y", 0.7649, 0.447, 0.805], ["O", 0.7961, 0.5175, 0.8572], ["Y", 0.6456, 0.1828, 0.6785], ["O", 0.281, 0.9216, 0.7127], ["Sc", 0.0464, 0.4168, 0.6779], ["O", 0.4833, 0.4361, 0.877], ["O", 0.5024, 0.4969, 0.9622], ["Y", 0.3071, 0.4799, 0.8699], ["O", 0.8237, 0.6731, 0.9616], ["O", 0.2097, 0.5973, 0.8453], ["O", 0.3847, 0.2982, 0.7606], ["O", 0.2603, 0.394, 0.82], ["Sc", 0.9425, 0.1607, 0.8951], ["Sc", 0.8211, 0.999, 0.6726], ["O", 0.6379, 0.0189, 0.7654], ["Y", 0.316, 0.2151, 0.8052], ["O", 0.1707, 0.3276, 0.964], ["Sc", 0.3693, 0.1285, 0.7353], ["O", 0.3333, 0.6616, 0.9637], ["O", 0.8354, 0.8189, 0.8448], ["O", 0.1737, 0.8362, 0.648], ["O", 0.986, 0.0047, 0.6472], ["O", 0.7083, 0.591, 0.7846], ["O", 0.9826, 0.7235, 0.7025], ["Sc", 0.5262, 0.6432, 0.6772], ["O", 0.906, 0.3721, 0.8302], ["Y", 0.0923, 0.941, 0.6807], ["Y", 0.0717, 0.9562, 0.8681], ["O", 0.6611, 0.6134, 0.7038], ["O", 0.3498, 0.6572, 0.6484], ["O", 0.0734, 0.8549, 0.7621]]}, "definitions": "The barrier for holes is the channel's valence edge less the insulator's, and that for electrons is the insulator's conduction edge less the channel's. By our own rule, the glass's valence edge passes over one filled level for every 20 anions, which in oxides usually puts it 0.2 to 0.7 eV under the highest, and with nitrogen can put it further. Its conduction edge passes over up to as many empty levels that are spread over fewer than ten atoms.", "run_times": ["r²SCAN and HSE06 on the channel's crystal (8 atoms): 8 s on 16 vCPUs (Intel Xeon).", "melt, quench and vibrations of the glass with PET-MAD, 6 runs (100 atoms): 1,968 to 2,043 s each on 4 vCPUs (AMD EPYC).", "r²SCAN relaxation of the glass in the DFT code, 6 runs (100 atoms): 74 to 296 s each on 16 vCPUs (AMD EPYC).", "levels of the glass in the DFT code, once with HSE06 and twice with dielectric-dependent PBE0, 6 runs (100 atoms): 212 to 437 s each on 16 vCPUs (AMD EPYC, Intel Xeon).", "melt and quench of the insulator on the channel with PET-MAD, 10 runs (275 atoms): 1,069 to 1,766 s each on 16 vCPUs (AMD EPYC).", "r²SCAN relaxation of the stack in the DFT code, 10 runs (371 atoms): 182 to 312 s each on 16 vCPUs (AMD EPYC, Intel Xeon)."]}